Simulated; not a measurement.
{"formula": "C7H7ClN4", "space_group": "P2_1/c", "property": "electric field gradients and quadrupole couplings", "method": {"name": "r²SCAN+rVV10", "program": "dft", "known_error": "In our tests on 74 crystals, 83 quadrupole couplings of various elements lay typically 10% from the measured ones, and within 25% four times in five, though small ones can be far off."}, "notes": ["The gradients are for atoms at rest. Vzz is the tensor's principal value of largest size. A coupling is the size of eQVzz/h, for the isotope's tabulated quadrupole moment Q (Stone, IAEA, INDC(NDS)-0833, 2021). A site's number counts its element's sites in the structure's order.", "Our tests had no ²H, and no ¹⁴N in a molecule. Where water or a CH₃, NH₃ or NH₄ group turns, a measured coupling is an average, and can be far smaller.", "The remaining notes are on the crystal's structure and ground state.", "In a crystal of molecules, the gap in r²SCAN+rVV10 was typically 35 to 45% narrower than by G₀W₀ in our tests."], "caution": "Some of these results are doubtful; see the notes after them.", "values": {"sites": {"C1": {"Vzz_1e21_V_per_m2": -3.64, "asymmetry": 0.1}, "C2": {"Vzz_1e21_V_per_m2": 3.82, "asymmetry": 0.8}, "C3": {"Vzz_1e21_V_per_m2": -2.46, "asymmetry": 0.13}, "C4": {"Vzz_1e21_V_per_m2": 3.74, "asymmetry": 0.88}, "C5": {"Vzz_1e21_V_per_m2": -3.63, "asymmetry": 0.05}, "C6": {"Vzz_1e21_V_per_m2": -2.89, "asymmetry": 0.43}, "C7": {"Vzz_1e21_V_per_m2": -3.01, "asymmetry": 0.37}, "H1": {"Vzz_1e21_V_per_m2": 2.56, "asymmetry": 0.11, "isotope": "2H", "quadrupole_coupling_size_MHz": 0.177, "highest_NQR_line_MHz": 0.137}, "H2": {"Vzz_1e21_V_per_m2": 2.26, "asymmetry": 0.09, "isotope": "2H", "quadrupole_coupling_size_MHz": 0.156, "highest_NQR_line_MHz": 0.121}, "H3": {"Vzz_1e21_V_per_m2": 2.64, "asymmetry": 0.08, "isotope": "2H", "quadrupole_coupling_size_MHz": 0.183, "highest_NQR_line_MHz": 0.141}, "H4": {"Vzz_1e21_V_per_m2": 2.58, "asymmetry": 0.11, "isotope": "2H", "quadrupole_coupling_size_MHz": 0.178, "highest_NQR_line_MHz": 0.139}, "H5": {"Vzz_1e21_V_per_m2": 2.62, "asymmetry": 0.08, "isotope": "2H", "quadrupole_coupling_size_MHz": 0.181, "highest_NQR_line_MHz": 0.139}, "H6": {"Vzz_1e21_V_per_m2": 2.52, "asymmetry": 0.1, "isotope": "2H", "quadrupole_coupling_size_MHz": 0.174, "highest_NQR_line_MHz": 0.135}, "H7": {"Vzz_1e21_V_per_m2": 2.86, "asymmetry": 0.08, "isotope": "2H", "quadrupole_coupling_size_MHz": 0.198, "highest_NQR_line_MHz": 0.152}, "N1": {"Vzz_1e21_V_per_m2": -8.19, "asymmetry": 0.26, "isotope": "14N", "quadrupole_coupling_size_MHz": 4.05, "highest_NQR_line_MHz": 3.3}, "N2": {"Vzz_1e21_V_per_m2": -4.99, "asymmetry": 0.22, "isotope": "14N", "quadrupole_coupling_size_MHz": 2.46, "highest_NQR_line_MHz": 1.98}, "N3": {"Vzz_1e21_V_per_m2": -5.2, "asymmetry": 0.23, "isotope": "14N", "quadrupole_coupling_size_MHz": 2.57, "highest_NQR_line_MHz": 2.08}, "N4": {"Vzz_1e21_V_per_m2": -8.03, "asymmetry": 0.24, "isotope": "14N", "quadrupole_coupling_size_MHz": 3.97, "highest_NQR_line_MHz": 3.21}, "Cl": {"Vzz_1e21_V_per_m2": 1.23, "asymmetry": 0.11, "Vzz_axis": "towards a neighbouring H", "isotope": "35Cl", "quadrupole_coupling_size_MHz": 2.43, "highest_NQR_line_MHz": 1.22}}}, "structure": {"cell": {"a": 7.69, "b": 15.72, "c": 6.699, "beta": 91.4}, "sites": [["C", "4e", 0.006, 0.1531, 0.1519], ["C", "4e", 0.181, 0.6639, 0.3438], ["C", "4e", 0.1965, 0.5095, 0.2579], ["C", "4e", 0.2985, 0.1324, 0.6546], ["C", "4e", 0.4028, 0.19, 0.7773], ["C", "4e", 0.4475, 0.5772, 0.2948], ["C", "4e", 0.4833, 0.0038, 0.7394], ["H", "4e", 0.0594, 0.0066, 0.7471], ["H", "4e", 0.159, 0.1472, 0.665], ["H", "4e", 0.2136, 0.7091, 0.2269], ["H", "4e", 0.2268, 0.6885, 0.4883], ["H", "4e", 0.336, 0.1398, 0.4993], ["H", "4e", 0.3945, 0.5367, 0.7833], ["H", "4e", 0.4677, 0.1298, 0.1711], ["N", "4e", 0.1546, 0.1444, 0.1477], ["N", "4e", 0.2694, 0.5836, 0.306], ["N", "4e", 0.325, 0.0446, 0.7184], ["N", "4e", 0.4875, 0.2352, 0.8738], ["Cl", "4e", 0.1409, 0.6205, 0.8394]], "relaxed_in": "r²SCAN+rVV10", "starting_structure": "a measured one from the Crystallography Open Database"}, "ground_state": {"method": "r²SCAN+rVV10", "program": "dft", "energy_above_hull_meV_per_atom": 325, "magnetic_order": "none"}, "notes_on_the_results": {"notes": ["Among the atoms of Cl, Vzz lies along 2 different directions.", "By Löwdin's projections, Cl's p orbital along the axis of Vzz holds 1.90 electrons, and the two across it 1.93 each on average. These counts move charge from anions to cations, so they compare only between sites with like neighbours, and to about 0.03 electron. In our tests an imbalance of under 0.2 electron followed the gradient poorly.", "Where the asymmetry is near 1, Vzz's sign and axis say little.", "The remaining notes are on the crystal's structure and ground state.", "Its volume ends 5% smaller than in the measured structure from which it began. The calculation leaves out thermal and zero-point expansion."]}, "run_times": {"this_property": ["r²SCAN+rVV10 single point with electric field gradients (76 atoms, 48 k-points): 40 s on 16 vCPUs (Intel Xeon).", "r²SCAN+rVV10 single point (76 atoms, 48 k-points): 30 s on 16 vCPUs (AMD EPYC).", "Together these used 19 vCPU-minutes."]}}